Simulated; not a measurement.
{"material": "amorphous Mg₀.₆Al₀.₄O₁.₂ on Si", "family": "amorphous insulators on silicon, germanium and other cubic channels", "design": {"channel": "Si", "host": "Mg", "guest": "Al", "share": 0.4, "nitrogen": 0}, "what": "one periodic stack of amorphous Mg₀.₆Al₀.₄O₁.₂ and Si(001), with two interfaces", "formula": "Al26Mg39O94Si88", "method": "A stack is periodic, with two abrupt interfaces on Si(001), and has no native oxide, interlayer, hydrogen or fixed charge. The insulator has just enough extra anions to take the electrons of the faces' cut bonds. The insulator was melted and quenched between the faces by the learned potential PET-MAD, with every mass set to 25 u, under restraints that keep the channel whole, its back bonds free of anions, the anions apart and the film unpolarised. Then r²SCAN relaxed it for up to about eight steps at one k-point, with the channel's inner planes held, and lined up the two sides by the potentials at their atoms. The insulator's edges are medians over 6 cells of the glass alone, which PET-MAD quenched and r²SCAN relaxed. They are from PBE0 with 1/ε∞ of exact exchange, in one snapshot of PET-MAD's zero-point and 300 K vibrations. The channel's edges are HSE06's at r²SCAN's lattice, with the valence edge raised as spin–orbit coupling raises r²SCAN's. The code is our DFT code, but for the channel's lattice and spin–orbit shift and the glass's ε∞, which are VASP's.", "check_against_measurements": {"summary": "This method failed its check, against internal photoemission from one group on 12 channels and photoemission from seven groups on silicon. Between channels, a change in the insulator's conduction edge over the channel's valence edge was 0.68 eV off (root mean square), where 0.5 was allowed and predicting no change gives 0.70. A change of insulator was 0.69 eV off for electrons, against 0.64, and 0.87 for holes, against 0.92. Without silica, both were about twice as far off as predicting no change. Against internal photoemission, the conduction edges of insulators other than silica lay 0.5 eV too low on silicon, on average, and 0.5 eV too high on germanium. Barriers for holes were 0.7 eV too high on average, and Al₂O₃'s and HfO₂'s on silicon 0.9 to 2.3 eV too high. Nine of the alloy channels weren't compared, SiGe among them. The channel's gap, which the barrier for electrons subtracts, is unchecked, as are the density, the permittivity and the bonds.", "properties": {}}, "caveats": ["The potential feels no long-range field, and it sets where the ions near the interface end up, and so the interface's dipole. Melting eight pairs again in r²SCAN moved their mean barriers by up to 0.7 eV, and the standard errors leave that out.", "A stack has a gap if r²SCAN gives it over 0.3 eV at its one k-point. The others are averaged in, and the mean is unsound if they are the majority.", "By our own rule, a cell is partly crystallised if its cations' strongest Bragg peak is over half a perfect crystal's. Glassy ones have 0.15 to 0.4 of it, and some lie between.", "The hybrid's gaps of these glasses can miss those of real films by about 2 eV either way. Silica's is 9.9 eV against a measured 8.9 (Afanas'ev and Stesmans, 2000)."], "against_photoemission": "This very pair wasn't compared. In the check's MgO on Si, the insulator's conduction edge over the channel's valence edge is 0.80 eV below one group's measured value, and the barrier for holes is 0.31 eV above what follows from that group's gap of the insulator. This design may miss by another amount.", "this_stack": {"electron_barrier_ev": 1.046, "hole_barrier_ev": 4.235, "r2scan_gap_at_one_k_point_ev": 1.125}, "mean_of_all_stacks": {"electron_barrier_ev": 1.496, "hole_barrier_ev": 3.786, "percent_with_a_gap": 90.0}, "partly_crystallised": false, "strongest_bragg_peak_of_the_cations": 0.226, "mean_atom_of_the_channel_faces": {"bonds_to_insulator_anions": 2.0, "bonds_to_insulator_cations": 0.188, "bonds_along_the_face": 0.0, "share_with_under_four_bonds": 0.0}, "largest_force_left_ev_angstrom": 0.027, "quench_ps": 14.1, "structure_from_learned_potential": {"lattice_angstrom": [[10.88, 0.0, 0.0], [0.0, 10.88, 0.0], [0.0, 0.0, 31.888]], "sites_fractional": [["Si", 0.9668, 0.9763, 0.434], ["Si", 0.2745, 0.254, 0.4281], ["Si", 0.0395, 0.5072, 0.4264], ["Si", 0.2293, 0.7277, 0.421], ["Si", 0.537, 0.0218, 0.4233], ["Si", 0.7285, 0.2408, 0.43], ["Si", 0.4604, 0.484, 0.427], ["Si", 0.7818, 0.7444, 0.4326], ["Si", 0.1341, 0.3617, 0.3836], ["Si", 0.3826, 0.1196, 0.3836], ["Si", 0.1165, 0.8806, 0.3869], ["Si", 0.3697, 0.6208, 0.3795], ["Si", 0.6202, 0.3822, 0.3876], ["Si", 0.8701, 0.1235, 0.3883], ["Si", 0.6368, 0.861, 0.3878], ["Si", 0.8871, 0.6163, 0.3855], ["Si", 0.9968, 0.2449, 0.3431], ["Si", 0.2483, 0.9986, 0.3427], ["Si", 0.0006, 0.7508, 0.3418], ["Si", 0.2456, 0.4947, 0.3391], ["Si", 0.5025, 0.2534, 0.3419], ["Si", 0.7502, 0.997, 0.3429], ["Si", 0.5025, 0.7505, 0.3422], ["Si", 0.7503, 0.4998, 0.3433], ["Si", 0.125, 0.125, 0.2985], ["Si", 0.375, 0.375, 0.2985], ["Si", 0.125, 0.625, 0.2985], ["Si", 0.375, 0.875, 0.2985], ["Si", 0.625, 0.125, 0.2985], ["Si", 0.875, 0.375, 0.2985], ["Si", 0.625, 0.625, 0.2985], ["Si", 0.875, 0.875, 0.2985], ["Si", 0.0, 0.0, 0.2559], ["Si", 0.25, 0.25, 0.2559], ["Si", 0.0, 0.5, 0.2559], ["Si", 0.25, 0.75, 0.2559], ["Si", 0.5, 0.0, 0.2559], ["Si", 0.75, 0.25, 0.2559], ["Si", 0.5, 0.5, 0.2559], ["Si", 0.75, 0.75, 0.2559], ["Si", 0.125, 0.375, 0.2132], ["Si", 0.375, 0.125, 0.2132], ["Si", 0.125, 0.875, 0.2132], ["Si", 0.375, 0.625, 0.2132], ["Si", 0.625, 0.375, 0.2132], ["Si", 0.875, 0.125, 0.2132], ["Si", 0.625, 0.875, 0.2132], ["Si", 0.875, 0.625, 0.2132], ["Si", 0.0, 0.25, 0.1706], ["Si", 0.25, 0.0, 0.1706], ["Si", 0.0, 0.75, 0.1706], ["Si", 0.25, 0.5, 0.1706], ["Si", 0.5, 0.25, 0.1706], ["Si", 0.75, 0.0, 0.1706], ["Si", 0.5, 0.75, 0.1706], ["Si", 0.75, 0.5, 0.1706], ["Si", 0.125, 0.125, 0.1279], ["Si", 0.375, 0.375, 0.1279], ["Si", 0.125, 0.625, 0.1279], ["Si", 0.375, 0.875, 0.1279], ["Si", 0.625, 0.125, 0.1279], ["Si", 0.875, 0.375, 0.1279], ["Si", 0.625, 0.625, 0.1279], ["Si", 0.875, 0.875, 0.1279], ["Si", 0.9985, 0.0003, 0.0854], ["Si", 0.2523, 0.2512, 0.0859], ["Si", 0.9974, 0.5022, 0.0847], ["Si", 0.2488, 0.7574, 0.0844], ["Si", 0.5, 0.9984, 0.0839], ["Si", 0.753, 0.2534, 0.0846], ["Si", 0.5051, 0.4986, 0.0846], ["Si", 0.7508, 0.7526, 0.0842], ["Si", 0.1294, 0.3786, 0.0442], ["Si", 0.3766, 0.1296, 0.042], ["Si", 0.1237, 0.8868, 0.0402], ["Si", 0.3858, 0.6355, 0.0448], ["Si", 0.641, 0.3858, 0.0399], ["Si", 0.8819, 0.1302, 0.0425], ["Si", 0.631, 0.8792, 0.0398], ["Si", 0.8778, 0.632, 0.0406], ["Si", 0.0214, 0.2427, 0.0001], ["Si", 0.2278, 0.0353, 0.9984], ["Si", 0.0241, 0.735, 0.9983], ["Si", 0.2435, 0.5261, 0.0067], ["Si", 0.5294, 0.2363, 0.004], ["Si", 0.7453, 0.0229, 0.9991], ["Si", 0.5264, 0.7325, 0.9984], ["Si", 0.7472, 0.5326, 0.9923], ["Mg", 0.889, 0.5602, 0.5021], ["O", 0.2892, 0.4998, 0.9591], ["O", 0.7254, 0.185, 0.5444], ["Al", 0.4299, 0.6982, 0.6406], ["Mg", 0.1872, 0.0854, 0.6581], ["Mg", 0.8373, 0.2368, 0.7475], ["O", 0.203, 0.2351, 0.6238], ["Al", 0.5639, 0.6877, 0.909], ["O", 0.6288, 0.1299, 0.4417], ["O", 0.7927, 0.5792, 0.6479], ["O", 0.5699, 0.4166, 0.529], ["Mg", 0.4916, 0.0698, 0.5248], ["O", 0.3491, 0.0061, 0.8687], ["Al", 0.9979, 0.9361, 0.5949], ["O", 0.483, 0.9752, 0.4686], ["O", 0.6065, 0.0422, 0.7005], ["O", 0.1343, 0.628, 0.9936], ["O", 0.4759, 0.5663, 0.4677], ["Al", 0.9679, 0.5171, 0.7395], ["Mg", 0.3626, 0.8765, 0.9192], ["O", 0.1315, 0.9847, 0.5658], ["O", 0.1361, 0.6197, 0.4376], ["O", 0.6109, 0.0404, 0.8901], ["Al", 0.4983, 0.0421, 0.8523], ["Al", 0.3239, 0.0605, 0.7503], ["O", 0.46, 0.1407, 0.7552], ["O", 0.0931, 0.5157, 0.5988], ["Al", 0.9809, 0.1058, 0.8507], ["O", 0.7962, 0.9921, 0.9535], ["O", 0.0079, 0.0393, 0.4785], ["Mg", 0.225, 0.417, 0.6237], ["Mg", 0.5351, 0.295, 0.7854], ["O", 0.8181, 0.5161, 0.8608], ["Al", 0.2801, 0.8873, 0.579], ["O", 0.471, 0.7616, 0.8654], ["O", 0.4606, 0.7103, 0.7811], ["O", 0.2346, 0.7555, 0.8976], ["O", 0.7258, 0.2867, 0.8907], ["Mg", 0.4405, 0.9378, 0.6727], ["O", 0.8861, 0.623, 0.7742], ["O", 0.5995, 0.963, 0.5609], ["O", 0.0106, 0.4551, 0.4734], ["Al", 0.5526, 0.8059, 0.5638], ["Al", 0.5977, 0.046, 0.7608], ["O", 0.7773, 0.2935, 0.475], ["O", 0.7509, 0.6566, 0.473], ["O", 0.8583, 0.095, 0.7082], ["O", 0.9658, 0.7493, 0.8618], ["Mg", 0.8521, 0.9951, 0.7904], ["Al", 0.8103, 0.4179, 0.6672], ["Al", 0.7682, 0.5709, 0.8118], ["Mg", 0.8982, 0.1423, 0.5179], ["O", 0.3946, 0.394, 0.6002], ["O", 0.035, 0.6058, 0.6986], ["Mg", 0.8829, 0.3796, 0.9064], ["Al", 0.2248, 0.961, 0.8358], ["O", 0.2242, 0.3347, 0.82], ["O", 0.2157, 0.2054, 0.4723], ["Mg", 0.3207, 0.2101, 0.8474], ["O", 0.1342, 0.1493, 0.9823], ["O", 0.2341, 0.0695, 0.7962], ["O", 0.6947, 0.1705, 0.7818], ["O", 0.029, 0.2561, 0.5425], ["O", 0.2157, 0.131, 0.7168], ["O", 0.7216, 0.9285, 0.7557], ["Mg", 0.9645, 0.3957, 0.5802], ["Mg", 0.7524, 0.928, 0.899], ["O", 0.2941, 0.5593, 0.8379], ["Al", 0.3951, 0.8595, 0.4908], ["O", 0.4199, 0.4058, 0.7548], ["O", 0.5019, 0.2804, 0.9561], ["O", 0.6601, 0.6172, 0.7243], ["O", 0.0711, 0.4494, 0.7729], ["Mg", 0.4191, 0.4147, 0.9297], ["O", 0.3727, 0.3646, 0.4385], ["O", 0.2949, 0.321, 0.8966], ["Mg", 0.1229, 0.2965, 0.9203], ["O", 0.4792, 0.7686, 0.9504], ["O", 0.7946, 0.811, 0.6868], ["Mg", 0.6006, 0.6074, 0.5092], ["Al", 0.2018, 0.5932, 0.6943], ["Al", 0.7582, 0.9647, 0.7014], ["O", 0.3501, 0.9099, 0.7317], ["Mg", 0.535, 0.5493, 0.7603], ["O", 0.3188, 0.9953, 0.6272], ["Mg", 0.7061, 0.1667, 0.8463], ["O", 0.2438, 0.6423, 0.7459], ["O", 0.6966, 0.7183, 0.81], ["Al", 0.3163, 0.7092, 0.8519], ["Mg", 0.3411, 0.3013, 0.7079], ["O", 0.8113, 0.5122, 0.9471], ["O", 0.2755, 0.9679, 0.9579], ["O", 0.7156, 0.0996, 0.6311], ["O", 0.5331, 0.5307, 0.9023], ["Mg", 0.0779, 0.0614, 0.7563], ["O", 0.4152, 0.2093, 0.5477], ["O", 0.901, 0.3293, 0.6332], ["Al", 0.6138, 0.1774, 0.6664], ["Mg", 0.8856, 0.1585, 0.65], ["O", 0.5369, 0.5774, 0.6462], ["O", 0.875, 0.0052, 0.5672], ["O", 0.3338, 0.9591, 0.529], ["O", 0.0209, 0.0522, 0.6346], ["Mg", 0.0933, 0.157, 0.5869], ["O", 0.7063, 0.7554, 0.9028], ["O", 0.8717, 0.8622, 0.4456], ["O", 0.8361, 0.0343, 0.8516], ["Al", 0.0778, 0.6681, 0.5792], ["Mg", 0.1552, 0.6123, 0.93], ["Al", 0.3247, 0.7722, 0.7607], ["O", 0.1007, 0.4736, 0.8956], ["Mg", 0.0018, 0.7504, 0.8036], ["O", 0.0931, 0.9954, 0.8651], ["Mg", 0.7575, 0.7463, 0.7493], ["O", 0.2884, 0.4509, 0.5231], ["O", 0.8146, 0.4466, 0.5467], ["O", 0.977, 0.3048, 0.9567], ["O", 0.6281, 0.6264, 0.9852], ["O", 0.2129, 0.7386, 0.5589], ["O", 0.5001, 0.2003, 0.8389], ["O", 0.5404, 0.7932, 0.669], ["O", 0.4212, 0.7977, 0.5964], ["O", 0.2825, 0.6858, 0.6596], ["O", 0.8679, 0.4001, 0.72], ["O", 0.5431, 0.9524, 0.8083], ["Al", 0.7239, 0.0554, 0.5774], ["Mg", 0.175, 0.0497, 0.5065], ["Mg", 0.858, 0.656, 0.9004], ["Mg", 0.0656, 0.8419, 0.8988], ["O", 0.2541, 0.8138, 0.8129], ["Mg", 0.3699, 0.1952, 0.6072], ["O", 0.6354, 0.1297, 0.9898], ["Mg", 0.6357, 0.1801, 0.929], ["O", 0.0, 0.749, 0.9476], ["Mg", 0.93, 0.7079, 0.663], ["Al", 0.2261, 0.4357, 0.8634], ["Mg", 0.312, 0.6295, 0.5143], ["Al", 0.4173, 0.3729, 0.5452], ["Mg", 0.7979, 0.6043, 0.5822], ["O", 0.2477, 0.4401, 0.6854], ["Mg", 0.6518, 0.4387, 0.8692], ["Mg", 0.1437, 0.354, 0.5044], ["O", 0.9449, 0.6526, 0.549], ["O", 0.2838, 0.7738, 0.4664], ["O", 0.6707, 0.3303, 0.6706], ["Mg", 0.0491, 0.3197, 0.8124], ["O", 0.6573, 0.6888, 0.5654], ["O", 0.9672, 0.1624, 0.7931], ["O", 0.4767, 0.7501, 0.5176], ["O", 0.459, 0.2237, 0.6616], ["Al", 0.6531, 0.6683, 0.6727], ["Mg", 0.5171, 0.406, 0.643], ["O", 0.0094, 0.2508, 0.8713], ["Al", 0.5555, 0.7879, 0.8164], ["O", 0.0004, 0.9081, 0.7749], ["Mg", 0.2564, 0.4773, 0.7776], ["Al", 0.71, 0.3373, 0.5256], ["O", 0.6431, 0.4597, 0.8044], ["O", 0.0111, 0.786, 0.6151]]}, "structure_after_r2scan": {"lattice_angstrom": [[10.88, 0.0, 0.0], [0.0, 10.88, 0.0], [0.0, 0.0, 31.888]], "sites_fractional": [["Si", 0.9628, 0.9743, 0.4327], ["Si", 0.2711, 0.2526, 0.4271], ["Si", 0.0346, 0.5062, 0.4248], ["Si", 0.2249, 0.7259, 0.4197], ["Si", 0.5316, 0.0194, 0.4226], ["Si", 0.7256, 0.2363, 0.4289], ["Si", 0.4562, 0.482, 0.4261], ["Si", 0.7775, 0.7438, 0.4309], ["Si", 0.1313, 0.3606, 0.3832], ["Si", 0.3799, 0.1186, 0.383], ["Si", 0.1144, 0.8804, 0.3866], ["Si", 0.3674, 0.6199, 0.379], ["Si", 0.6191, 0.3816, 0.388], ["Si", 0.8683, 0.122, 0.3876], ["Si", 0.6327, 0.8596, 0.3876], ["Si", 0.8837, 0.6155, 0.3846], ["Si", 0.9954, 0.2437, 0.3425], ["Si", 0.2468, 0.9975, 0.3421], ["Si", 0.9992, 0.7496, 0.3415], ["Si", 0.244, 0.4934, 0.3388], ["Si", 0.5015, 0.2529, 0.3418], ["Si", 0.748, 0.9955, 0.3426], ["Si", 0.5004, 0.749, 0.3416], ["Si", 0.7485, 0.4982, 0.3427], ["Si", 0.125, 0.125, 0.2985], ["Si", 0.375, 0.375, 0.2985], ["Si", 0.125, 0.625, 0.2985], ["Si", 0.375, 0.875, 0.2985], ["Si", 0.625, 0.125, 0.2985], ["Si", 0.875, 0.375, 0.2985], ["Si", 0.625, 0.625, 0.2985], ["Si", 0.875, 0.875, 0.2985], ["Si", 0.0, 0.0, 0.2559], ["Si", 0.25, 0.25, 0.2559], ["Si", 0.0, 0.5, 0.2559], ["Si", 0.25, 0.75, 0.2559], ["Si", 0.5, 0.0, 0.2559], ["Si", 0.75, 0.25, 0.2559], ["Si", 0.5, 0.5, 0.2559], ["Si", 0.75, 0.75, 0.2559], ["Si", 0.125, 0.375, 0.2132], ["Si", 0.375, 0.125, 0.2132], ["Si", 0.125, 0.875, 0.2132], ["Si", 0.375, 0.625, 0.2132], ["Si", 0.625, 0.375, 0.2132], ["Si", 0.875, 0.125, 0.2132], ["Si", 0.625, 0.875, 0.2132], ["Si", 0.875, 0.625, 0.2132], ["Si", 0.0, 0.25, 0.1706], ["Si", 0.25, 0.0, 0.1706], ["Si", 0.0, 0.75, 0.1706], ["Si", 0.25, 0.5, 0.1706], ["Si", 0.5, 0.25, 0.1706], ["Si", 0.75, 0.0, 0.1706], ["Si", 0.5, 0.75, 0.1706], ["Si", 0.75, 0.5, 0.1706], ["Si", 0.125, 0.125, 0.1279], ["Si", 0.375, 0.375, 0.1279], ["Si", 0.125, 0.625, 0.1279], ["Si", 0.375, 0.875, 0.1279], ["Si", 0.625, 0.125, 0.1279], ["Si", 0.875, 0.375, 0.1279], ["Si", 0.625, 0.625, 0.1279], ["Si", 0.875, 0.875, 0.1279], ["Si", 0.9986, 0.9995, 0.0854], ["Si", 0.2509, 0.2513, 0.0859], ["Si", 0.9971, 0.5017, 0.0848], ["Si", 0.2482, 0.757, 0.0844], ["Si", 0.4989, 0.9984, 0.0838], ["Si", 0.7519, 0.2529, 0.0845], ["Si", 0.5046, 0.4985, 0.0847], ["Si", 0.7492, 0.752, 0.0842], ["Si", 0.1256, 0.376, 0.0437], ["Si", 0.3734, 0.1285, 0.042], ["Si", 0.1225, 0.885, 0.0399], ["Si", 0.3821, 0.6321, 0.0447], ["Si", 0.6375, 0.3839, 0.0395], ["Si", 0.8784, 0.1262, 0.0425], ["Si", 0.6271, 0.876, 0.0393], ["Si", 0.8741, 0.6291, 0.0408], ["Si", 0.0162, 0.2385, 0.0004], ["Si", 0.2256, 0.0342, 0.9981], ["Si", 0.0198, 0.7326, 0.9991], ["Si", 0.2388, 0.5239, 0.0063], ["Si", 0.5253, 0.2344, 0.0039], ["Si", 0.7408, 0.0202, 0.9988], ["Si", 0.522, 0.7275, 0.9982], ["Si", 0.7431, 0.5295, 0.9924], ["Mg", 0.88, 0.5573, 0.5006], ["O", 0.2826, 0.4972, 0.9585], ["O", 0.7125, 0.1822, 0.544], ["Al", 0.4194, 0.6927, 0.6398], ["Mg", 0.1748, 0.0805, 0.6565], ["Mg", 0.8227, 0.2289, 0.7461], ["O", 0.1899, 0.2302, 0.6219], ["Al", 0.5523, 0.68, 0.9089], ["O", 0.625, 0.1264, 0.4405], ["O", 0.7829, 0.5712, 0.6467], ["O", 0.5598, 0.413, 0.5273], ["Mg", 0.4814, 0.0676, 0.5241], ["O", 0.3344, 0.003, 0.8671], ["Al", 0.9869, 0.9313, 0.5938], ["O", 0.4731, 0.9749, 0.4676], ["O", 0.5905, 0.0364, 0.6994], ["O", 0.1295, 0.6257, 0.9936], ["O", 0.4672, 0.5654, 0.4669], ["Al", 0.9574, 0.5079, 0.7388], ["Mg", 0.3526, 0.8694, 0.919], ["O", 0.1204, 0.9814, 0.5649], ["O", 0.1319, 0.6176, 0.4361], ["O", 0.5974, 0.0317, 0.8895], ["Al", 0.4854, 0.034, 0.8516], ["Al", 0.3074, 0.0522, 0.7495], ["O", 0.4442, 0.1309, 0.7552], ["O", 0.0809, 0.5117, 0.598], ["Al", 0.9668, 0.0968, 0.8496], ["O", 0.7841, 0.9946, 0.9515], ["O", 0.0007, 0.038, 0.4774], ["Mg", 0.2132, 0.4123, 0.6225], ["Mg", 0.5202, 0.2856, 0.7847], ["O", 0.8059, 0.5072, 0.8601], ["Al", 0.2696, 0.8831, 0.5784], ["O", 0.4584, 0.7545, 0.8653], ["O", 0.4489, 0.7016, 0.781], ["O", 0.2225, 0.7501, 0.8976], ["O", 0.7169, 0.2775, 0.8903], ["Mg", 0.4237, 0.9284, 0.6725], ["O", 0.8735, 0.6118, 0.7737], ["O", 0.5894, 0.9591, 0.5596], ["O", 0.0033, 0.454, 0.4717], ["Al", 0.5431, 0.8022, 0.5632], ["Al", 0.5809, 0.0361, 0.7597], ["O", 0.773, 0.2853, 0.4749], ["O", 0.7439, 0.6559, 0.4712], ["O", 0.842, 0.0854, 0.7072], ["O", 0.9523, 0.7411, 0.8623], ["Mg", 0.8313, 0.991, 0.7888], ["Al", 0.7984, 0.4106, 0.6659], ["Al", 0.7552, 0.5612, 0.8111], ["Mg", 0.887, 0.1429, 0.5153], ["O", 0.3836, 0.3898, 0.5988], ["O", 0.0245, 0.5988, 0.6983], ["Mg", 0.8745, 0.3723, 0.9062], ["Al", 0.2105, 0.9538, 0.8347], ["O", 0.215, 0.3264, 0.8205], ["O", 0.2095, 0.2038, 0.471], ["Mg", 0.3107, 0.2031, 0.8495], ["O", 0.1293, 0.1467, 0.9818], ["O", 0.2129, 0.0582, 0.7941], ["O", 0.6818, 0.1584, 0.7806], ["O", 0.0184, 0.2538, 0.5411], ["O", 0.2018, 0.1234, 0.7153], ["O", 0.7034, 0.9183, 0.7538], ["Mg", 0.9531, 0.3916, 0.5794], ["Mg", 0.7402, 0.9202, 0.8981], ["O", 0.2791, 0.5523, 0.8384], ["Al", 0.3868, 0.8584, 0.4903], ["O", 0.4067, 0.3971, 0.7541], ["O", 0.4965, 0.2739, 0.9555], ["O", 0.6471, 0.6092, 0.7232], ["O", 0.0612, 0.4376, 0.7714], ["Mg", 0.4102, 0.4075, 0.9299], ["O", 0.3714, 0.3608, 0.4379], ["O", 0.2836, 0.3145, 0.8973], ["Mg", 0.1125, 0.285, 0.9206], ["O", 0.4697, 0.7613, 0.9505], ["O", 0.7788, 0.8016, 0.6849], ["Mg", 0.5927, 0.6072, 0.5078], ["Al", 0.1918, 0.587, 0.6937], ["Al", 0.7406, 0.9553, 0.7], ["O", 0.3357, 0.9013, 0.7314], ["Mg", 0.5227, 0.5406, 0.7594], ["O", 0.3058, 0.9876, 0.6264], ["Mg", 0.6918, 0.1594, 0.8457], ["O", 0.2337, 0.6335, 0.7455], ["O", 0.6847, 0.7093, 0.8092], ["Al", 0.3033, 0.7023, 0.8521], ["Mg", 0.3257, 0.2944, 0.7072], ["O", 0.8054, 0.5073, 0.9468], ["O", 0.2748, 0.971, 0.9568], ["O", 0.7008, 0.0933, 0.6301], ["O", 0.5227, 0.5233, 0.9015], ["Mg", 0.0594, 0.0484, 0.7545], ["O", 0.4032, 0.2064, 0.5463], ["O", 0.8885, 0.3209, 0.6317], ["Al", 0.5989, 0.1709, 0.6655], ["Mg", 0.8709, 0.1505, 0.6495], ["O", 0.5271, 0.5725, 0.6445], ["O", 0.8648, 0.0037, 0.5663], ["O", 0.3246, 0.9559, 0.5288], ["O", 0.008, 0.0465, 0.6339], ["Mg", 0.0762, 0.1532, 0.5861], ["O", 0.6941, 0.7482, 0.902], ["O", 0.8681, 0.8602, 0.4444], ["O", 0.8216, 0.0269, 0.8504], ["Al", 0.0676, 0.6642, 0.5782], ["Mg", 0.1431, 0.6057, 0.93], ["Al", 0.3127, 0.7638, 0.7608], ["O", 0.0874, 0.4651, 0.8963], ["Mg", 0.9804, 0.7439, 0.8039], ["O", 0.0786, 0.9857, 0.864], ["Mg", 0.7446, 0.7373, 0.7485], ["O", 0.279, 0.4486, 0.5218], ["O", 0.8039, 0.4433, 0.5453], ["O", 0.9668, 0.297, 0.9569], ["O", 0.6242, 0.623, 0.9842], ["O", 0.2026, 0.7351, 0.5583], ["O", 0.4892, 0.1929, 0.8385], ["O", 0.5284, 0.7876, 0.6685], ["O", 0.4117, 0.7919, 0.5954], ["O", 0.2724, 0.6813, 0.6593], ["O", 0.8566, 0.392, 0.7186], ["O", 0.5303, 0.9435, 0.8079], ["Al", 0.713, 0.0517, 0.5764], ["Mg", 0.1664, 0.0481, 0.506], ["Mg", 0.8439, 0.6469, 0.8998], ["Mg", 0.0529, 0.8347, 0.8986], ["O", 0.2431, 0.8065, 0.8128], ["Mg", 0.3571, 0.1937, 0.6058], ["O", 0.6308, 0.1271, 0.9908], ["Mg", 0.6309, 0.1681, 0.9293], ["O", 0.9926, 0.7465, 0.9486], ["Mg", 0.9194, 0.7001, 0.6623], ["Al", 0.213, 0.4278, 0.864], ["Mg", 0.3049, 0.6269, 0.5128], ["Al", 0.4074, 0.3698, 0.5439], ["Mg", 0.7886, 0.6011, 0.581], ["O", 0.2383, 0.4347, 0.6837], ["Mg", 0.6412, 0.4289, 0.8692], ["Mg", 0.1344, 0.3511, 0.5031], ["O", 0.936, 0.6485, 0.5475], ["O", 0.2771, 0.7725, 0.4653], ["O", 0.6582, 0.3232, 0.6694], ["Mg", 0.0413, 0.3076, 0.8109], ["O", 0.649, 0.686, 0.564], ["O", 0.9525, 0.154, 0.7919], ["O", 0.4682, 0.7484, 0.5168], ["O", 0.445, 0.22, 0.6607], ["Al", 0.6422, 0.6634, 0.6719], ["Mg", 0.5033, 0.4012, 0.6427], ["O", 0.0005, 0.2407, 0.8703], ["Al", 0.5436, 0.7792, 0.8162], ["O", 0.9762, 0.8974, 0.7733], ["Mg", 0.2449, 0.4701, 0.778], ["Al", 0.6995, 0.3335, 0.5247], ["O", 0.6314, 0.4492, 0.8035], ["O", 0.999, 0.781, 0.6142]]}, "definitions": "The barrier for holes is the channel's valence edge less the insulator's, and that for electrons is the insulator's conduction edge less the channel's. By our own rule, the glass's valence edge passes over one filled level for every 20 anions, which in oxides usually puts it 0.2 to 0.7 eV under the highest, and with nitrogen can put it further. Its conduction edge passes over up to as many empty levels that are spread over fewer than ten atoms.", "run_times": ["r²SCAN and HSE06 on the channel's crystal in our DFT code (8 atoms): 26 s on 16 vCPUs (Intel Xeon).", "melt, quench and vibrations of the glass with PET-MAD, 6 runs (132 atoms): 1,480 to 3,333 s each on 4 vCPUs (AMD EPYC, Intel Xeon).", "r²SCAN relaxation of the glass in our DFT code, 6 runs (132 atoms): 103 to 296 s each on 16 vCPUs (AMD EPYC).", "levels of the glass in our DFT code, once with HSE06 and twice with dielectric-dependent PBE0, 6 runs (132 atoms): 271 to 443 s each on 16 vCPUs (AMD EPYC).", "melt and quench of the insulator on the channel with PET-MAD, 10 runs (247 atoms): 664 to 3,543 s each on 16 vCPUs (AMD EPYC, Intel Xeon).", "r²SCAN relaxation of the stack in our DFT code, 10 runs (247 atoms): 98 to 469 s each on 16 vCPUs (AMD EPYC, Intel Xeon)."]}